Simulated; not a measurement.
{"formula": "CrSnSe3", "space_group": "P2_1/m", "property": "band gap", "method": {"name": "HSE06, without phonons or spin–orbit coupling", "program": "dft", "known_error": "In our tests HSE06 left no gap in two magnets that are measured to have one of about 1 eV or more."}, "notes": ["The calculation keeps the crystal's symmetry, so it could miss a gap that needs orbitals or charges to order, or atoms to pair.", "The remaining notes are on the crystal's structure and ground state.", "Without a U, r²SCAN+rVV10 can turn an insulating sulfide or selenide with moments into a metal, as r²SCAN did GaV₄S₈ in our tests, though most such metals had no gap in HSE06 either.", "r²SCAN+rVV10 can give a metal moments that are too large, or that the real one lacks, and can choose the wrong order."], "values": {"band_gap_eV": 0.0}, "structure": {"cell": {"a": 6.701, "b": 3.796, "c": 9.208, "beta": 89.25}, "sites": [["Cr", "2e", 0.0767, 0.25, 0.3313], ["Sn", "2e", 0.4257, 0.25, 0.7038], ["Se", "2e", 0.0627, 0.25, 0.8197], ["Se", "2e", 0.3756, 0.25, 0.1579], ["Se", "2e", 0.7732, 0.25, 0.5095]], "relaxed_in": "r²SCAN+rVV10", "starting_structure": "a calculated one from the Alexandria database"}, "ground_state": {"method": "r²SCAN+rVV10", "program": "dft", "energy_above_hull_meV_per_atom": 39, "band_gap_eV": 0.0, "band_gap_with_spin_orbit_eV": 0.0, "magnetic_order": "antiferromagnetic"}, "notes_on_the_results": {"notes": ["The valence and conduction bands overlap, by at least 0.41 eV."]}, "run_times": {"this_property": ["HSE06 single point with band energies, 2 runs (10 atoms, 72 k-points, bands at 7 k-points, spin-polarised): 11 to 12 min each on 16 vCPUs (AMD EPYC).", "PBEsol+U single point, 6 runs (10 atoms, 18 k-points, spin-polarised): 9 to 18 s each on 4 vCPUs (AMD EPYC), summing to 92 s.", "PBEsol+U search for the lowest filling of the orbitals (10 atoms, 18 k-points, spin-polarised, light settings): 15 s on 4 vCPUs (AMD EPYC).", "Together these used 6.0 vCPU-hours."]}}